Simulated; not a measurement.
{"formula": "ScPSe3S", "space_group": "P-1", "property": "relaxed structure and formation energy", "method": {"name": "r²SCAN+rVV10", "program": "dft", "known_error": "On layered crystals in our tests, it missed measured formation enthalpies by 0.08 eV per atom and volumes by 1.9% on average. Its competing phases and elements may have used any of our builds. Put on one zero, their energies agreed within 0.13 meV per atom in nine of ten, but about one magnetic run in fifty ended in another state."}, "notes": ["A learned potential took the relaxation's first steps, and DFT finished it. No distortion of lower symmetry was looked for, except any that an order of spins or orbitals brings, so the crystal may be unstable against one.", "The hull is built from a list of measured and predicted phases of these elements, in the same method. Most of those were relaxed by a learned potential and then loosely by DFT, which in a few left the potential's cell as it was.", "In our tests the cohesive energies of 22 transition metals missed by 0.4 eV per atom on average, and a compound carries its elements' errors in proportion.", "A label such as Se1 counts that element's sites, in the structure's order.", "The formation energy is relative to hcp Sc (ferromagnetic in r²SCAN+rVV10, unlike the real metal; the moments lower that metal by about 40 meV per Sc atom), black P (measured enthalpies usually start from red P or else from white P, which lies higher), trigonal Se and orthorhombic S₈.", "The gap in r²SCAN+rVV10 is typically 20 to 30% too narrow, by our tests."], "values": {"formation_energy_eV_per_atom": -0.914, "energy_above_hull_meV_per_atom": 8, "cohesive_energy_eV_per_atom": 4.07, "band_gap_eV": 1.26, "gap_is_direct": false, "least_direct_gap_eV": 1.39, "density_g_per_cm3": 3.89, "volume_Å3_per_atom": 24.55, "magnetic_order": "none", "dimensions_of_bonding": 2, "is_polar": false, "nearest_neighbours_Å": {"P–S": 2.06, "P–Se": 2.17, "Sc–S": 2.67}, "neighbours": {"Sc": "2 S at 2.67 and 2.82 Å and 5 Se at 2.68 to 2.88 Å", "P": "1 S at 2.06 Å and 3 Se (1 at 2.17, 1 at 2.22 and 1 at 2.23 Å)", "Se1": "1 P at 2.23 Å and 2 Sc at 2.77 and 2.83 Å", "Se2": "1 P at 2.17 Å and 1 Sc at 2.68 Å (P–Se–Sc 86°)", "Se3": "1 P at 2.22 Å and 2 Sc at 2.79 and 2.88 Å", "S": "1 P at 2.06 Å and 2 Sc at 2.67 and 2.82 Å"}, "lowest_mixture_of_other_formulas": [{"formula": "ScPSe4", "space_group": "P-1", "share_of_atoms": 0.333, "formation_energy_eV_per_atom": -0.862, "structure_is_by_analogy": true}, {"formula": "Sc2S3", "space_group": "Fddd", "share_of_atoms": 0.278, "formation_energy_eV_per_atom": -2.215, "structure_is_from": "the Materials Project"}, {"formula": "P2Se7", "space_group": "P-1", "share_of_atoms": 0.25, "formation_energy_eV_per_atom": -0.041, "structure_is_by_analogy": true}, {"formula": "P2Se3", "space_group": "P2_1/c", "share_of_atoms": 0.139, "formation_energy_eV_per_atom": -0.069, "structure_is_by_analogy": true}], "energy_above_that_mixture_meV_per_atom": 8}, "structure": {"cell": {"a": 6.48, "b": 6.682, "c": 6.927, "alpha": 84.7, "beta": 88.02, "gamma": 80.59}, "sites": [["Sc", "2i", 0.2011, 0.1986, 0.0659], ["P", "2i", 0.3123, 0.7652, 0.8136], ["Se", "2i", 0.0771, 0.0421, 0.7405], ["Se", "2i", 0.4099, 0.2683, 0.373], ["Se", "2i", 0.4096, 0.7825, 0.1144], ["S", "2i", 0.1223, 0.5477, 0.8011]], "relaxed_in": "r²SCAN+rVV10", "before_relaxation": {"source": "a calculated one from the Open Quantum Materials Database", "space_group": "P-1", "cell": {"a": 6.553, "b": 6.81, "c": 7.374, "alpha": 85.78, "beta": 88.22, "gamma": 80.23}, "sites": [["Sc", "2i", 0.1996, 0.1975, 0.0616], ["P", "2i", 0.3143, 0.7626, 0.8289], ["Se", "2i", 0.0771, 0.0333, 0.7534], ["Se", "2i", 0.4076, 0.2759, 0.3479], ["Se", "2i", 0.4109, 0.7915, 0.1124], ["S", "2i", 0.1263, 0.5472, 0.8225]]}}, "notes_on_the_results": {"notes": ["Through its 5 Se and 2 S, Sc shares edges with 3 Sc and 3 P, and a corner with 1 P. Through its 3 Se and 1 S, P shares edges with 3 Sc, and a corner with 1 Sc.", "The strongest bonds, judged by their lengths, form layers, and the shortest contact between those is Se–Se at 3.63 Å.", "Another structure of this formula, one from OQMD in space group P-1 too but with its atoms arranged differently, lies 7 meV per atom below the crystal. That structure has a formation energy of −0.921 eV per atom and 24.1 Å³ per atom, and is listed with 12 atoms in its primitive cell. On its own mesh of k-points, that structure's gap is 1.4 eV in r²SCAN+rVV10.", "No moments survive from a start with parallel spins.", "The band gap is indirect, from the zone-boundary point k = (0.5, 0, 0) to a point near k = (0.05, 0.04, 0.25). The least direct gap lies at Γ. Here k is in the reciprocal axes of the conventional cell."]}, "run_times": {"relaxation_and_ground_state": ["The learned potential PET-MAD, first guess at the structure, which DFT may not use (12 atoms): 11 s on 4 vCPUs (AMD EPYC).", "r²SCAN+rVV10 single point (12 atoms, 36 k-points, spin-polarised): 9 s on 16 vCPUs (AMD EPYC).", "r²SCAN+rVV10 relaxation, 2 runs (12 atoms): 13 s (144 k-points, 2 steps) and 17 s (36 k-points, 10 steps) on 16 vCPUs (AMD EPYC).", "r²SCAN+rVV10 single point with band energies, 2 runs (12 atoms, 36 k-points): 8 s (bands at 30 k-points) and 20 s (bands at 125 k-points) on 16 vCPUs (AMD EPYC).", "r²SCAN+rVV10 single point with band energies (12 atoms, 36 k-points, bands at 15 k-points): 15 s on 4 vCPUs (AMD EPYC).", "Together these used 20 vCPU-minutes."]}}